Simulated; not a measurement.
{"formula": "Rb3LaNp2Te6", "space_group": "C2/m", "property": "effective masses", "method": {"name": "r²SCAN+rVV10 without spin–orbit coupling or phonons, as the bare bands' conductivity masses, averaged over each edge's carriers at 300 K", "program": "The DFT code and BoltzTraP2 26.3.1", "known_error": "We have no test on magnets or on f bands, whose masses depend strongly on the functional."}, "notes": ["A carrier's mass is the harmonic mean over directions.", "The distance to the next band is the least at one k-point, among the states within 0.1 eV of the edge.", "A density-of-states mass is that of one band with both spins which would hold as many carriers.", "The moments are held in their order, which a real crystal may have lost at 300 K. Another order, even of nearly the same energy, can halve or double a heavy mass.", "In reality an actinide's 5f bands are much changed by spin–orbit coupling and by correlation, which are left out, so the figures for any edge that is made of them are only a rough guide.", "Coordinates of k are in the reciprocal axes of the conventional cell.", "The remaining notes are on the crystal's structure and ground state.", "A partly filled 5f shell has several states in r²SCAN, and a calculation can end in one that is up to 0.1 eV per atom above the lowest, with another gap and another ranking of the magnetic orders.", "The ground state's moments on neptunium are the spins alone, without the orbital moments that spin–orbit coupling brings. The real moments on neptunium, and their order, may be quite different, or they may vanish.", "Spin–orbit coupling, which is left out, splits the 5f bands of neptunium, and may change the band gap markedly.", "With moments on an open 5f shell, the gap in r²SCAN+rVV10 was typically one to two thirds of HSE06's in our tests, both without spin–orbit coupling, which may narrow them.", "r²SCAN+rVV10 can choose the wrong magnetic order, or give one to a crystal that really has none."], "caution": "Some of these results are doubtful; see the notes after them.", "values": {"electron_mass_mₑ": 0.56, "electron_masses_by_direction_mₑ": {"along a": 0.39, "along b": 0.66, "normal to the ab plane": 0.78}, "electron_density_of_states_mass_mₑ": 0.93, "effective_density_of_conduction_states_at_300_K_per_cm3": 2.3e+19, "conduction_bottom_at": "zone-boundary point k = (0.5, 0.5, −0.5)", "distance_to_the_next_conduction_band_of_its_spin_eV": 0.04, "distance_to_the_conduction_bottom_of_the_other_spin_eV": 0.28, "hole_mass_mₑ": 0.92, "hole_masses_by_direction_mₑ": {"at 8° from a": 0.59, "along b": 0.88, "at 8° from the normal to the ab plane": 2.4}, "hole_density_of_states_mass_mₑ": 0.57, "effective_density_of_valence_states_at_300_K_per_cm3": 1.1e+19, "valence_top_at": "Γ", "distance_to_the_next_valence_band_of_its_spin_eV": 0.26, "distance_to_the_valence_top_of_the_other_spin_eV": 0.93}, "structure": {"cell": {"a": 8.038, "b": 13.952, "c": 8.845, "beta": 107.77}, "sites": [["Rb", "2a", 0, 0, 0], ["Rb", "4g", 0, 0.335, 0], ["La", "2d", 0, 0.5, 0.5], ["Np", "4h", 0, 0.1669, 0.5], ["Te", "4i", 0.2301, 0, 0.707], ["Te", "8j", 0.2385, 0.3311, 0.708]], "relaxed_in": "r²SCAN+rVV10", "starting_structure": "a calculated one from the Alexandria database"}, "ground_state": {"method": "r²SCAN+rVV10", "program": "dft", "energy_above_hull_meV_per_atom": 1, "magnetic_order": "ferromagnetic", "kind_of_order_is_decided_in_this_method": false}, "notes_on_the_results": {"notes": ["The gap of these bands, 0.94 eV, is well under HSE06's, 1.62, so their edges may be other states than the real ones, or have other shapes.", "The remaining notes are on the crystal's structure and ground state.", "The magnetic order is undecided, since the states that were compared may fill their orbitals differently.", "The gap depends on the magnetic order: on the k-points of the final runs in r²SCAN+rVV10, an order with opposed spins at +2.4 meV per Np has a gap about 0.3 eV wider than the given order's."]}, "run_times": {"this_property": ["r²SCAN+rVV10 single point with band energies, 7 runs (12 atoms, 96 k-points, spin-polarised): from 1.7 min (bands at 38 k-points) to 9.0 min (bands at 320 k-points) on 16 vCPUs, summing to 38 min.", "BoltzTraP2, band interpolation and Boltzmann transport (12 atoms, 10 bands, 774 irreducible k-points): 19 s on 4 vCPUs (Intel Xeon).", "Together these used 10 vCPU-hours."]}}